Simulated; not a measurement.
{"what": "the Si 2p and O 1s XPS lines at a defect", "defect": "a vacancy of O", "place": "4.5 Å into the amorphous SiO₂ from interface 2, strained Si₀.₇₅Ge₀.₂₅(001) under SiO₂", "stack": "SiO₂ on strained Si₀.₇₅Ge₀.₂₅(001)", "series": ["XPS lines: the O vacancy in a stack of SiO₂ on strained Si₀.₇₅Ge₀.₂₅(001), by its depth at interface 2, strained Si₀.₇₅Ge₀.₂₅(001) under SiO₂"], "model": "The clean cell has 208 atoms and is 10.9 × 10.9 Å in the plane. It repeats 18 Å of Si₀.₇₅Ge₀.₂₅ and 12 Å of amorphous SiO₂, with no vacuum. In the plane the Si₀.₇₅Ge₀.₂₅ has r²SCAN's lattice constant of Si (a = 5.444 Å). The alloy is ordered, but its atoms that bond to the film's anions are all Si, and so are those that bear H. Its band edges are those of a 16-atom cell of another order, which in r²SCAN lay within 0.06 eV (about 10% of the gap) of the mean of six random 64-atom ones. The film is one small, fully bonded network of about 2.2 g/cm³, which stands in for the glass. The channel's atoms with one, two and three bonds to O number 2, 5 and 2 at interface 1, and 2, 5 and 0 at interface 2. The cell has the bonds of a model of SiO₂ on Si(001). That is one of 48 networks that were annealed by switching bonds under a model of springs, with six H atoms on chosen sorts of site. The learned potential PET-MAD relaxed the lowest, and r²SCAN chose among eight for a low energy, a clean gap, a small field in the channel and a usual density. The cell was aged until 47 anneals and pushes with PET-MAD proposed nothing that r²SCAN put 0.01 eV lower. r²SCAN then relaxed its atoms and its period. A real interface has many local structures, and this is only one. The disorder of so small a cell leaves a built-in field of about 0.5 V/nm in the film, in HSE06, which shifts its levels with depth. The alloy's order has two planes of pure Si and two of half Ge in turn, which a trend with depth will follow. The three planes beside interface 2 have no Ge.", "method": "XPS binding energies by ΔSCF in VASP 6.6.1, with plane waves to 420 eV and PAW potentials, in the screened hybrid HSE06, the meta-GGA r²SCAN and the GGA PBEsol, each self-consistent. A binding energy is the total energy with one core electron taken from one atom, less the ground state's, with the atoms held. The valence electrons relax about the hole. The hole is spherical and has no spin, and the other core electrons are frozen, so there are no multiplets, spin–orbit splittings, satellites or widths. The structures were relaxed beforehand in our DFT code's HSE06. The runs have the one k-point (¼, ¼, ¼). The electron leaves the cell, and the hole's periodic images are removed by this study's own solution of Komsa and Pasquarello's model, with the layers' calculated optical permittivities. That leaves a lone hole at its nearest interface, with the thick layer on each side going on for ever, and with any layer of under 8.5 Å between them as it is. No layer has free carriers. The defect has the lowest form that a search found near its site, from starts that were built by rule or proposed by learned potentials. It's named as it was built, and its bonds show what it became. Only a few of the added and near atoms have a hole. Most near ones were picked for a bond to an added atom or for the largest change of their potential in our DFT code, so they aren't typical. Each charge has the spin that a search for lower electronic states found in our DFT code, and keeps it with the hole. Of the charges that stayed at the defect, those given are up to three that HSE06 has lowest as the Fermi level crosses the gap of Si₀.₇₅Ge₀.₂₅, with the one at its top, and the neutral one of a bare O vacancy. None under −4 was tried, and those over +4 only for some impurities and added protons. The defect's own images are removed by that model too, with static permittivities, and its cell is lined up with the clean stack at the far atoms. The PAW files are Ge_d_GW, H, O and Si_GW. VASP's warning from BRMIX comes once, as a charged cell's run starts from neutral atoms' densities, and is harmless there. Where mixing didn't settle, a run went on by direct minimisation, and any error from FEXCP is that first try's.", "known_errors": "Against measurements, this study's HSE06 values (r²SCAN's at metals) were off on average by 0.32 eV (28.4%) in 55 shifts of atoms at interfaces or defects (with the right sign in 50 of the 51 of 0.3 eV or more), 0.33 eV (12.1%) in 16 shifts between layers (with the right sign in 16 of the 16 of 0.3 eV or more) and 0.42 eV (42% of a typical shift of 1 eV) in 38 lines counted from another element's or from a metal's Fermi level. Our marks are 25% with nine right signs in ten for each of the first two groups, and 0.5 eV for the third. By those, the first misses. Without GeO₂'s values, whose miss led us to change Ge's PAW file, the first group was 0.29 eV (26.6%) off, and the first misses. 49 more measured values have no calculated one. A measured peak's assignment to a bonding is itself often inferred, and some were measured on another shell, as Ga's and Ge's 3d. Of the shifts in the first two groups, Si's 36 were 0.20 eV (10.8%) off; O's 12 were 0.50 eV (32.1%) off. As a test of the frozen core, HSE06's shifts between gas molecules were set against all-electron ΔSCF in PySCF: Si 2p was, on average over 5 shifts, 0.26 eV (12%) too large; O 1s was, on average over 15 shifts, 0.02 eV (1%) off. In r²SCAN, a cell of twice the area moved six shifts in three clean stacks by up to 0.04 eV (4% of a shift of 1 eV), and a 4 × 4 mesh of k-points by up to 0.01. A shift between two layers includes this model's interface dipole. Its error can only be judged from the band offsets, which have the functional's own error too. Over this study's defects the size checks average 0.02, 0.03 and 0.07 eV at charges 0, ±1 and ±2 (about 9, 3 and 6% of the initial-state changes), though far-reaching forms have none. At ±3 and ±4, where few have one, the correction for the defect's images averages 0.4 eV (25%). No higher charge has one, so those are the least sure. ", "notes": ["A hole and its periodic images can pull an empty level under the filled ones, and the lowest state then has electrons in that level, which sudden photoemission need not put there. Where that happened or was likely, or the run didn't settle, the value is instead that of the state which direct minimisation reaches from the ground state's orbitals, with no empty bands, of which VASP warns. That is so in PBEsol for Si141 in charge 0 and Si136 in charge 0."], "conventions": "A shift is positive where the binding energy is higher, and counts from a layer's mean line in the clean stack: Si 2p from that of the Si₀.₇₅Ge₀.₂₅ and O 1s from that of the amorphous SiO₂. A mean line is that of the layer's regular inner atoms, with their mean initial state and the mean screening of up to three of them. A shift's initial-state part is that of the core's Kohn–Sham level in the ground state, and its final-state part is the rest, which comes from how the hole is screened. Each binding energy is calculated as a difference from the same line in a gas, and put on an absolute scale by the measured Si 2p at 107.3 eV in SiH₄ (as given in Ozaki, arXiv:1607.05544, 2016) and O 1s at 539.9 eV in H₂O (as given in Huang, J. Chem. Theory Comput., 20, 7990, 2024). A shift uses no measured value. The valence edge of Si₀.₇₅Ge₀.₂₅ is its bulk's, at the layer's middle in the clean stack, in each functional's own bands, and a crystal's includes spin–orbit coupling. Its distance from this cell's last filled level is our DFT code's, with r²SCAN's for PBEsol. A measurement from the Fermi level is higher by that level's height over the edge. An IAO charge is an atom's charge in our DFT code's intrinsic atomic orbitals, in HSE06, without the hole. Atoms keep their numbers in the clean stack. A depth counts from the plane that divides two layers, which an interface's own atoms can lie on either side of. Both interfaces are strained Si₀.₇₅Ge₀.₂₅(001) under SiO₂. Added atoms follow the last. A change is an atom's binding energy with the defect, less its own in the clean stack. Places in Å count from the defect's centre, with z across the layers. A size check is what a cell of twice the area, relaxed again, would add to a line's initial-state part, going by the potential at that atom in our DFT code's HSE06. The values don't include it.", "mean_lines_of_the_clean_stack": [{"line": "Si 2p", "layer": "Si₀.₇₅Ge₀.₂₅", "inner_atoms": 56, "of_which_a_hole_counts_in_the_mean": 1, "shift_eV": "the zero", "Si 2p binding energy from the valence edge of Si₀.₇₅Ge₀.₂₅, eV": {"HSE06": 99.41, "r²SCAN": 99.53, "PBEsol": 99.84}, "standard_deviation_of_their_initial_state_shifts_in_PBEsol_eV": 0.09, "slope_of_the_layer's_initial_state_shifts_along_z_in_PBEsol_eV_per_nm": -0.04, "part of the line that is screening by the other layers, in the continuum model, eV": 0.02}, {"line": "Si 2p", "layer": "amorphous SiO₂", "inner_atoms": 17, "of_which_a_hole_counts_in_the_mean": 3, "shift_eV": {"HSE06": 4.19, "r²SCAN": 4.3, "PBEsol": 3.9}, "Si 2p binding energy from the valence edge of Si₀.₇₅Ge₀.₂₅, eV": {"HSE06": 103.6, "r²SCAN": 103.83, "PBEsol": 103.75}, "standard_deviation_of_their_initial_state_shifts_in_PBEsol_eV": 0.22, "slope_of_the_layer's_initial_state_shifts_along_z_in_PBEsol_eV_per_nm": 0.67, "part of the line that is screening by the other layers, in the continuum model, eV": -0.24}, {"line": "O 1s", "layer": "amorphous SiO₂", "inner_atoms": 28, "of_which_a_hole_counts_in_the_mean": 3, "shift_eV": "the zero", "O 1s binding energy from the valence edge of Si₀.₇₅Ge₀.₂₅, eV": {"HSE06": 532.59, "r²SCAN": 532.88, "PBEsol": 533.03}, "standard_deviation_of_their_initial_state_shifts_in_PBEsol_eV": 0.15, "slope_of_the_layer's_initial_state_shifts_along_z_in_PBEsol_eV_per_nm": 0.67, "part of the line that is screening by the other layers, in the continuum model, eV": -0.24}], "the_same_atoms_in_the_clean_stack": [{"atom": "Si141", "place": "5.5 Å into the amorphous SiO₂ from interface 2", "bonds_angstrom": {"O149": 1.606, "O150": 1.615, "O182": 1.616, "O163": 1.631}, "iao_charge": 1.86, "Si 2p shift, eV": {"HSE06": 4.32, "r²SCAN": 4.43, "PBEsol": 4.04}, "parts_of_PBEsol's_shift_eV": {"initial_state": 1.61, "final_state": 2.43}}, {"atom": "Si136", "place": "3.4 Å into the amorphous SiO₂ from interface 2", "bonds_angstrom": {"O150": 1.608, "O189": 1.625, "O165": 1.627, "O162": 1.631}, "iao_charge": 1.86, "Si 2p shift, eV": {"HSE06": 4.47, "r²SCAN": 4.57, "PBEsol": 4.17}, "parts_of_PBEsol's_shift_eV": {"initial_state": 1.86, "final_state": 2.31}}, {"atom": "O149", "place": "5.3 Å into the amorphous SiO₂ from interface 1", "bonds_angstrom": {"Si141": 1.606, "Si122": 1.606}, "bond_angles_degrees": [148], "iao_charge": -0.93, "O 1s shift, eV": {"HSE06": -0.1, "r²SCAN": -0.1, "PBEsol": -0.09}, "parts_of_PBEsol's_shift_eV": {"initial_state": -0.15, "final_state": 0.06}}], "with_the_defect": [{"charge": "0", "net_spin_moment_mu_B": 0, "Fermi levels at which our DFT code's HSE06 has it lowest of the charges that stayed at the defect, in eV over the valence edge of Si₀.₇₅Ge₀.₂₅ where that layer comes nearest, in a gap of 0.91 eV": [0.0, 0.91], "place": "4.5 Å into the amorphous SiO₂ from interface 2", "new_bonds_angstrom": {"Si136–Si141": 2.51}, "atoms_with_a_hole": [{"atom": "Si141", "which": "1.3 Å from the defect's centre", "place": "5.3 Å into the amorphous SiO₂ from interface 2", "bonds_angstrom": {"O149": 1.624, "O182": 1.632, "O163": 1.654, "Si136": 2.511}, "iao_charge": 1.42, "Si 2p shift, eV": {"HSE06": 3.74, "r²SCAN": 3.78, "PBEsol": 3.49}, "parts_of_PBEsol's_shift_eV": {"initial_state": 1.62, "final_state": 1.87}, "change_eV": {"HSE06": -0.59, "r²SCAN": -0.64, "PBEsol": -0.55}, "parts_of_PBEsol's_change_eV": {"initial_state": 0.01, "final_state": -0.56}, "size_check_eV": 0.02}, {"atom": "Si136", "which": "1.3 Å from the defect's centre", "place": "3.7 Å into the amorphous SiO₂ from interface 2", "bonds_angstrom": {"O165": 1.643, "O189": 1.643, "O162": 1.663, "Si141": 2.511}, "iao_charge": 1.4, "Si 2p shift, eV": {"HSE06": 3.92, "r²SCAN": 3.95, "PBEsol": 3.66}, "parts_of_PBEsol's_shift_eV": {"initial_state": 1.86, "final_state": 1.8}, "change_eV": {"HSE06": -0.55, "r²SCAN": -0.62, "PBEsol": -0.5}, "parts_of_PBEsol's_change_eV": {"initial_state": -0.01, "final_state": -0.49}, "size_check_eV": 0.02}, {"atom": "O149", "which": "2.4 Å from the defect's centre", "place": "5.5 Å into the amorphous SiO₂ from interface 1", "bonds_angstrom": {"Si122": 1.619, "Si141": 1.624}, "bond_angles_degrees": [148], "iao_charge": -0.92, "O 1s shift, eV": {"HSE06": -0.21, "r²SCAN": -0.21, "PBEsol": -0.2}, "parts_of_PBEsol's_shift_eV": {"initial_state": -0.01, "final_state": -0.19}, "change_eV": {"HSE06": -0.11, "r²SCAN": -0.11, "PBEsol": -0.11}, "parts_of_PBEsol's_change_eV": {"initial_state": 0.13, "final_state": -0.24}, "size_check_eV": 0.0}], "near_atoms_angstrom": {"Si141": [-0.97, -0.13, -0.83], "Si136": [0.72, 0.7, 0.83], "O189": [0.88, -0.47, 1.98], "O149": [-0.38, -0.48, -2.3], "O163": [-1.88, -1.43, -0.39], "O165": [0.01, 2.09, 1.32], "O182": [-1.94, 1.18, -1.0], "O162": [2.28, 1.17, 0.51], "Si140": [-2.33, -2.75, 0.46], "Si129": [1.66, -1.57, 2.91], "O170": [-2.41, -2.2, 1.99], "Si116": [-0.37, 3.67, 1.42], "Si122": [-0.61, -1.15, -3.75], "Si132": [-2.99, 2.06, -1.86], "O159": [-1.26, -3.94, 0.18], "O199": [2.7, -2.44, 2.03], "O114": [3.09, 1.42, -2.44]}, "PBEsol's initial-state changes of the near atoms' lines, with no hole, eV": {"Si141 2p": 0.01, "Si136 2p": -0.01, "O189 1s": 0.09, "O149 1s": 0.13, "O163 1s": 0.04, "O165 1s": -0.02, "O182 1s": 0.04, "O162 1s": 0.03, "Si140 2p": 0.08, "Si129 2p": 0.09, "O170 1s": -0.05, "Si116 2p": -0.03, "Si122 2p": 0.1, "Si132 2p": 0.03, "O159 1s": 0.0, "O199 1s": -0.02, "O114 1s": 0.01}}], "agreement_of_the_functionals_on_the_changes": {"margin": 0.1, "all methods": {"on_each_atom's_sign": {"agree": 3, "disagree": 0}, "on_each_pair's_order": {"agree": 2, "disagree": 0, "too_close_to_tell": 1}}, "r²SCAN against HSE06": {"on_each_atom's_sign": {"agree": 3, "disagree": 0}, "on_each_pair's_order": {"agree": 2, "disagree": 0, "too_close_to_tell": 1}, "mean_difference": -0.04, "mean_absolute_difference_as_percent_of_the_mean_size": 9.6, "mean_absolute_difference_in_changes_between_atoms_as_percent_of_their_mean_size": 14.6}, "PBEsol against HSE06": {"on_each_atom's_sign": {"agree": 3, "disagree": 0}, "on_each_pair's_order": {"agree": 2, "disagree": 0, "too_close_to_tell": 1}, "mean_difference": 0.03, "mean_absolute_difference_as_percent_of_the_mean_size": 7.2, "mean_absolute_difference_in_changes_between_atoms_as_percent_of_their_mean_size": 10.4}}, "median minutes for one hole on 32 CPUs, with each functional starting from the last one's orbitals": {"PBEsol": 3.4, "r²SCAN": 4.2, "HSE06": 19.8}, "run_times": ["single points of the ground state in VASP, in PBEsol, then r²SCAN, then HSE06, 2 runs (207 to 208 atoms): 2,430 to 2,500 s each on 32 vCPUs (AMD EPYC).", "single points with a core hole in VASP, in PBEsol, then r²SCAN, then HSE06, 13 runs (207 to 208 atoms): 1,120 to 2,847 s each on 32 vCPUs (AMD EPYC, Intel Xeon).", "single points with a core hole and no empty bands in VASP, from PBEsol's ground state, in PBEsol, 2 runs (207 atoms): 198 to 282 s each on 32 vCPUs (AMD EPYC)."]}